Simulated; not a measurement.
{"material": "amorphous SiO₂/largely crystalline HfO₂ with an oxide layer of 50% Ag and 50% Ge", "family": "dipole layers between amorphous silica and largely crystalline hafnia", "design": {"dopant": "Ag", "codopant": "Ge", "share": 50}, "added_cations_1e14_per_cm2": {"Ag": 3.63, "Ge": 3.63}, "method": "Learned potentials made this structure. NEP89 quenched the two films, and PET-MAD relaxed them, and then, with every mass set to 25 u, melted the middle of the stack at 5000 K, held it at 3200 K for 4.5 ps, cooled it to 1400 K in 9 ps and then to 100 K, and relaxed it. r²SCAN at 500 eV (PAW, Γ point, dipole correction) then relaxed it for up to 12 steps, towards 0.12 eV/Å. Atoms tagged 0 stayed where the potentials put them, and those tagged 2 moved as one body. The undoped stacks' and crystalline oxides' values were calculated beforehand in the DFT code, with the same PAW files. A threshold shift is the vacuum step of a blank, which is the same stack with a layer of HfO₂, less this stack's.", "check_against_measurements": "This method missed its check: for six elements, differences between mean shifts were 0.32 V off, where 0.25 was allowed and predicting no change gives 0.44. That supports a large change's direction, and not its size. The other quantities are unchecked. No measured shift was compared for Ag. No measured shift was compared for Ge.", "limits": "There is no silicon channel, gate metal or fixed charge, and the layer was put at the interface by hand. The potentials have no explicit long-range electrostatics. PET-MAD's energies favour large dipoles more than r²SCAN's do, so it probably exaggerates differences between layers. The slab's free faces can set its gap. The melt's height is fixed by an assumed volume for each oxide, which the added thickness mostly repeats.", "note": "This is one small glass. Its step scatters from glass to glass by 0.6 to 1.2 V, depending on the layer, so only the mean of many is a prediction. A state's shares are as the DFT code divides it among the atoms, and another division would give other shares.", "zero_of_the_shifts": "The blank only adds HfO₂ to HfO₂, which should shift nothing, yet its vacuum step lies 0.26 ± 0.05 V from that of the stack with no layer, for an unknown cause. So the zero of these shifts is unsure by about that much, and those from the blank were mostly more negative than the measured ones.", "threshold_shift_of_all_cells_V": {"mean": -0.768, "standard_error": 0.079, "cells": 123, "mean_from_the_stack_with_no_layer": -0.512}, "r2SCAN": {"vacuum_step_hafnia_less_silica_eV": -0.366, "slab_gap_eV": 2.396, "highest_filled_state_shares": {"O": 0.55, "Si": 0.0, "Hf": 0.03, "Ge": 0.01, "Ag": 0.41}, "lowest_empty_state_shares": {"O": 0.48, "Si": 0.06, "Hf": 0.03, "Ge": 0.04, "Ag": 0.39}, "threshold_shift_V": -1.153, "largest_force_left_eV_per_angstrom": 0.091, "dopants": {"Ag": {"effective_coordination_number": 3.38, "oxygen_bond_angstrom": 2.374, "share_of_its_oxygens_on_Si": 0.38, "share_of_its_oxygens_on_Hf": 0.54}, "Ge": {"effective_coordination_number": 4.06, "oxygen_bond_angstrom": 1.784, "share_of_its_oxygens_on_Si": 0.06, "share_of_its_oxygens_on_Hf": 0.81}}, "Si_O_Si_bridges": 46, "oxygens_on_one_Si": 4, "O_O_bonds": 0}, "structure_from_the_learned_potentials": {"cell_angstrom": [10.5, 10.5, 29.0], "elements": "O Si O Si O O O Si O O Si Si O O Si Si O Si O Si O O O O O O Si O O Si Si O Si O O O O O O O O O Si O Si Si Si Si O O O O O O O O Si Si O O O O Si Si O O Si O O O O Si O O Hf O Hf O O O O O O O Hf Hf O Hf O O O O O O O O O O O Hf O Hf O O O Hf Hf O Hf O Hf O O O O Hf O O O O O Hf Hf Hf O Hf O Hf O O O O O Hf Hf O Hf Hf Hf O Hf O Hf O O O Ge Ge Ag Ge O O O O Ag O O O Ge Ag Ag O", "tags": "100110101110011100010110001110011100100000011001011110001000101100111110121121111111111222122111222222212111222122212121222111112221211222211122111111111111111111", "positions_angstrom": [[6.939, 9.606, 11.219], [8.084, 5.656, 6.861], [2.458, 1.23, 8.057], [0.895, 1.451, 12.558], [4.042, 5.834, 10.049], [4.621, 7.228, 5.766], [2.363, 2.833, 10.123], [8.967, 0.831, 7.445], [4.28, 6.448, 12.353], [5.867, 7.537, 10.436], [2.768, 3.219, 11.609], [7.81, 8.662, 7.063], [7.625, 8.585, 8.696], [8.413, 6.672, 10.991], [2.609, 6.206, 12.245], [6.458, 8.951, 9.785], [8.011, 5.58, 8.49], [2.859, 3.557, 6.028], [8.404, 7.239, 6.534], [8.825, 6.696, 12.593], [5.014, 1.647, 7.504], [10.408, 6.729, 14.875], [0.265, 2.857, 11.994], [6.356, 9.006, 6.431], [0.539, 3.223, 8.226], [4.599, 8.04, 8.229], [5.838, 3.224, 11.183], [9.233, 4.296, 10.444], [7.876, 6.195, 13.794], [5.016, 5.669, 6.18], [3.93, 6.607, 8.656], [6.416, 2.149, 12.298], [1.262, 7.372, 9.548], [2.209, 4.675, 11.934], [9.648, 1.973, 6.497], [4.716, 5.544, 7.758], [0.768, 0.464, 11.223], [10.43, 6.488, 9.213], [6.643, 5.344, 6.096], [5.637, 10.237, 9.019], [2.336, 6.854, 8.414], [2.965, 3.714, 7.64], [6.07, 1.26, 8.651], [6.243, 4.839, 11.169], [5.256, 6.165, 11.057], [10.417, 3.417, 6.707], [4.815, 8.59, 6.7], [8.414, 9.587, 11.93], [9.85, 0.458, 8.74], [9.388, 9.383, 10.693], [8.513, 0.535, 12.666], [7.352, 1.621, 14.748], [1.86, 7.138, 11.094], [3.967, 4.629, 5.433], [7.546, 1.38, 8.004], [0.984, 8.976, 9.305], [7.756, 1.881, 13.213], [3.644, 0.997, 6.915], [3.87, 9.921, 6.485], [9.304, 4.615, 6.476], [4.344, 3.321, 11.704], [1.226, 3.705, 5.724], [9.034, 5.777, 9.753], [9.644, 3.994, 11.997], [8.76, 9.914, 6.658], [3.258, 1.998, 5.668], [0.072, 10.159, 9.959], [4.93, 9.807, 16.204], [6.002, 2.419, 9.801], [8.519, 3.282, 12.942], [0.477, 1.068, 14.069], [2.073, 2.758, 8.592], [1.277, 0.534, 19.496], [3.18, 9.445, 21.745], [6.148, 1.31, 16.292], [3.598, 0.406, 18.492], [1.427, 8.331, 22.03], [9.986, 3.026, 17.707], [4.3, 1.664, 15.589], [9.876, 0.577, 17.285], [4.692, 6.952, 15.926], [3.39, 8.034, 17.968], [6.87, 0.236, 17.792], [2.052, 5.564, 16.476], [2.048, 9.636, 18.352], [3.334, 6.501, 19.461], [7.958, 5.454, 19.371], [10.178, 0.418, 23.133], [8.426, 4.516, 23.559], [4.925, 4.515, 23.567], [1.964, 2.483, 17.353], [8.429, 1.71, 23.508], [1.43, 9.77, 23.557], [4.842, 7.923, 20.071], [9.736, 5.512, 17.182], [6.467, 8.153, 17.942], [10.177, 9.445, 21.744], [8.426, 9.767, 23.559], [4.927, 6.958, 23.51], [3.179, 5.665, 23.135], [10.174, 1.668, 21.549], [3.18, 0.414, 23.136], [1.424, 6.959, 23.502], [8.33, 2.866, 19.785], [1.423, 1.711, 23.506], [0.561, 1.821, 16.101], [8.233, 4.266, 17.908], [5.112, 5.692, 18.988], [6.678, 0.416, 23.136], [3.18, 4.196, 21.745], [8.426, 3.08, 22.033], [8.71, 8.036, 19.69], [6.674, 4.196, 21.746], [3.179, 1.668, 21.553], [4.928, 9.766, 23.563], [1.129, 4.457, 17.886], [6.672, 6.919, 21.554], [6.673, 2.74, 17.603], [6.675, 9.447, 21.743], [1.178, 3.022, 19.892], [10.177, 6.918, 21.549], [8.426, 8.331, 22.033], [6.676, 5.664, 23.137], [10.108, 1.625, 19.339], [2.964, 4.485, 18.796], [8.636, 9.481, 17.931], [0.941, 5.973, 19.262], [3.006, 2.149, 19.26], [1.43, 4.517, 23.559], [3.179, 6.919, 21.552], [4.931, 1.709, 23.512], [1.911, 10.45, 16.34], [8.429, 6.956, 23.503], [6.807, 1.589, 19.413], [8.609, 6.558, 15.79], [10.178, 4.194, 21.744], [4.927, 8.328, 22.034], [1.429, 3.08, 22.032], [10.178, 5.665, 23.132], [2.157, 6.374, 13.78], [6.575, 6.864, 19.49], [4.967, 2.508, 19.853], [4.926, 3.078, 22.036], [6.676, 1.67, 21.552], [2.46, 1.964, 12.589], [9.996, 5.491, 12.576], [1.142, 5.478, 15.001], [3.466, 0.104, 15.459], [4.638, 4.82, 16.871], [4.954, 8.208, 17.037], [0.63, 3.757, 15.17], [7.246, 5.253, 16.495], [3.193, 9.939, 13.903], [8.417, 8.436, 16.251], [5.828, 6.701, 14.206], [8.855, 8.337, 12.893], [8.543, 0.321, 19.618], [0.067, 8.59, 18.065], [10.46, 7.428, 19.483], [1.154, 8.712, 14.441], [4.655, 0.613, 12.751], [1.575, 8.249, 19.959]]}, "structure_after_r2SCAN": {"cell_angstrom": [10.5, 10.5, 29.0], "elements": "O Si O Si O O O Si O O Si Si O O Si Si O Si O Si O O O O O O Si O O Si Si O Si O O O O O O O O O Si O Si Si Si Si O O O O O O O O Si Si O O O O Si Si O O Si O O O O Si O O Hf O Hf O O O O O O O Hf Hf O Hf O O O O O O O O O O O Hf O Hf O O O Hf Hf O Hf O Hf O O O O Hf O O O O O Hf Hf Hf O Hf O Hf O O O O O Hf Hf O Hf Hf Hf O Hf O Hf O O O Ge Ge Ag Ge O O O O Ag O O O Ge Ag Ag O", "tags": "100110101110011100010110001110011100100000011001011110001000101100111110121121111111111222122111222222212111222122212121222111112221211222211122111111111111111111", "positions_angstrom": [[6.929, 9.675, 11.196], [8.084, 5.656, 6.861], [2.458, 1.23, 8.057], [0.872, 1.569, 12.462], [4.062, 5.848, 10.045], [4.621, 7.228, 5.766], [2.424, 2.872, 10.101], [8.967, 0.831, 7.445], [4.272, 6.487, 12.337], [5.864, 7.578, 10.445], [2.789, 3.307, 11.589], [7.81, 8.662, 7.063], [7.625, 8.585, 8.696], [8.433, 6.778, 10.961], [2.612, 6.286, 12.189], [6.466, 8.969, 9.788], [8.011, 5.58, 8.49], [2.859, 3.557, 6.028], [8.404, 7.239, 6.534], [8.829, 6.785, 12.577], [5.014, 1.647, 7.504], [10.21, 7.037, 14.593], [0.24, 2.928, 11.806], [6.356, 9.006, 6.431], [0.539, 3.223, 8.226], [4.599, 8.04, 8.229], [5.842, 3.278, 11.139], [9.148, 4.351, 10.435], [7.764, 6.298, 13.676], [5.016, 5.669, 6.18], [3.93, 6.607, 8.656], [6.442, 2.199, 12.212], [1.256, 7.382, 9.526], [2.209, 4.755, 11.891], [9.648, 1.973, 6.497], [4.716, 5.544, 7.758], [0.809, 0.518, 11.17], [10.43, 6.488, 9.213], [6.643, 5.344, 6.096], [5.637, 10.237, 9.019], [2.336, 6.854, 8.414], [2.965, 3.714, 7.64], [6.07, 1.26, 8.651], [6.265, 4.886, 11.131], [5.264, 6.2, 11.063], [10.417, 3.417, 6.707], [4.815, 8.59, 6.7], [8.392, 9.671, 11.932], [9.85, 0.458, 8.74], [9.388, 9.459, 10.714], [8.468, 0.602, 12.681], [7.24, 1.79, 14.702], [1.885, 7.206, 11.037], [3.967, 4.629, 5.433], [7.546, 1.38, 8.004], [0.984, 8.976, 9.305], [7.731, 1.965, 13.188], [3.644, 0.997, 6.915], [3.87, 9.921, 6.485], [9.304, 4.615, 6.476], [4.366, 3.4, 11.693], [1.226, 3.705, 5.724], [9.014, 5.828, 9.756], [9.624, 4.053, 11.968], [8.76, 9.914, 6.658], [3.258, 1.998, 5.668], [0.088, 10.176, 9.955], [4.687, 10.299, 15.953], [5.967, 2.453, 9.759], [8.537, 3.34, 12.944], [0.357, 1.306, 13.956], [2.073, 2.758, 8.592], [1.099, 1.177, 19.242], [2.937, 10.121, 21.49], [5.87, 1.744, 16.117], [3.456, 1.04, 18.252], [1.185, 9.007, 21.775], [9.746, 3.572, 17.494], [4.112, 2.101, 15.17], [9.677, 1.126, 17.062], [4.297, 7.498, 15.491], [3.128, 8.565, 17.672], [6.593, 0.697, 17.629], [1.77, 5.893, 16.275], [1.911, 10.265, 18.13], [3.086, 7.116, 19.246], [7.676, 6.038, 19.143], [9.936, 1.094, 22.878], [8.184, 5.192, 23.304], [4.683, 5.191, 23.312], [1.753, 3.055, 17.143], [8.187, 2.386, 23.253], [1.188, 10.446, 23.302], [4.609, 8.594, 19.789], [9.513, 6.053, 17.048], [6.18, 8.542, 17.532], [9.935, 10.122, 21.489], [8.184, 10.444, 23.304], [4.685, 7.634, 23.254], [2.937, 6.341, 22.88], [9.932, 2.344, 21.294], [2.937, 1.091, 22.881], [1.182, 7.635, 23.247], [8.074, 3.45, 19.54], [1.181, 2.387, 23.251], [0.41, 2.294, 15.893], [7.967, 4.794, 17.731], [4.84, 6.286, 18.788], [6.436, 1.092, 22.88], [2.938, 4.872, 21.489], [8.184, 3.756, 21.778], [8.486, 8.647, 19.394], [6.431, 4.872, 21.491], [2.937, 2.345, 21.298], [4.686, 10.442, 23.308], [0.842, 4.997, 17.815], [6.43, 7.595, 21.298], [6.433, 3.228, 17.363], [6.433, 10.123, 21.488], [0.912, 3.67, 19.638], [9.935, 7.594, 21.294], [8.184, 9.007, 21.778], [6.434, 6.34, 22.882], [9.876, 2.2, 19.122], [2.73, 5.068, 18.612], [8.465, 10.072, 17.662], [0.764, 6.634, 19.055], [2.798, 2.771, 19.029], [1.188, 5.193, 23.304], [2.937, 7.595, 21.297], [4.689, 2.385, 23.256], [1.765, 10.998, 16.127], [8.187, 7.633, 23.248], [6.558, 2.141, 19.187], [8.44, 7.047, 15.63], [9.936, 4.87, 21.489], [4.685, 9.004, 21.779], [1.187, 3.756, 21.777], [9.936, 6.341, 22.877], [2.057, 6.563, 13.655], [6.309, 7.466, 19.222], [4.748, 3.134, 19.612], [4.684, 3.754, 21.781], [6.434, 2.346, 21.296], [2.427, 2.082, 12.564], [9.977, 5.557, 12.525], [0.922, 5.755, 14.774], [3.25, 0.562, 15.134], [4.279, 5.39, 16.65], [4.66, 8.657, 16.689], [0.403, 4.065, 14.794], [7.024, 5.785, 16.308], [2.968, 10.172, 13.691], [8.277, 8.946, 16.038], [5.832, 6.982, 14.2], [8.808, 8.428, 12.886], [8.331, 0.91, 19.385], [-0.101, 9.195, 17.817], [10.259, 8.079, 19.246], [1.072, 8.951, 14.29], [4.658, 0.519, 12.528], [1.371, 8.914, 19.722]]}, "run_times": ["melt and quench of 2 cells with the learned potential PET-MAD, 64 runs (162 atoms): 2,078 to 6,622 s each on 4 vCPUs (AMD EPYC, Intel Xeon).", "r²SCAN relaxation, 127 runs (162 atoms): 109 to 910 s each on 16 vCPUs (AMD EPYC, Intel Xeon).", "HSE06 single point, 3 runs (162 atoms): 580 to 706 s each on 16 vCPUs (AMD EPYC)."]}